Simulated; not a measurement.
{"formula": "PtSi", "space_group": "I4/mcm", "property": "phonon-limited electrical resistivity", "method": {"name": "Harmonic phonons and their coupling to the electrons by linear response in PBEsol, with spin–orbit coupling, and then the Boltzmann equation, whose result our own script scales to the converged plasma energy", "program": "dft", "known_error": "In our tests on 16 heavy metals it gave 0.6 to 1.3 times the measured resistivities, and typically 0.85 times."}, "notes": ["The mesh of phonons stands for a supercell 14 Å wide. The electrons' smearing of 0.4 eV, with which the phonons were calculated, can hide a weak charge-density wave. For the sums over the Fermi surface, the phonons and their coupling were interpolated onto a much denser mesh.", "The resistivity that is given without an axis is the inverse of the conductivity's mean over directions, the mean free path is a mean too, and the plasma energy a root mean square.", "In our tests on 19 superconductors, which were without spin–orbit coupling, λ in PBEsol missed the value inferred from experiment by a factor of 1.4 on average.", "It's in PBEsol since we don't run r²SCAN's linear response with spin–orbit coupling."], "caution": "Some of these results are doubtful; see the notes after them.", "structure": {"cell": {"a": 8.234, "c": 4.628}, "sites": [["Pt", "8h", 0.1756, 0.6756, 0], ["Si", "8h", 0.3866, 0.8866, 0]], "relaxed_in": "r²SCAN", "starting_structure": "a calculated one from the Alexandria database"}, "values": {"resistivity_300K_microohm_cm": 24, "resistivity_by_axis_300K_microohm_cm": {"a": 42, "c": 13}, "resistivity_rise_300K_percent_per_K": 0.38, "resistivity_77K_microohm_cm": 4.2, "resistivity_of_8nm_wire_along_best_of_three_axes_300K_microohm_cm": 32, "current_weighted_mean_free_path_300K_nm": 17, "drude_lifetime_300K_fs": 25, "electronic_thermal_conductivity_by_wiedemann_franz_300K_W_per_m_K": 30, "plasma_energy_eV": 2.8, "plasma_energy_by_axis_eV": {"a": 2.2, "c": 3.8}, "root_mean_square_fermi_speed_1e6_m_per_s": 0.62, "states_of_both_spins_at_fermi_level_per_eV_per_atom": 0.16, "electron_phonon_coupling_lambda": 0.19, "transport_electron_phonon_coupling": 0.18, "phonon_energy_below_which_half_of_the_transport_coupling_lies_meV": 11, "phonon_energy_below_which_half_of_the_resistivity_at_77K_lies_meV": 9.0}, "measured": ["Measured on PtSi (Pnma): plasma energy 3.69 eV (film, IR ellipsometry).", "Measured on PtSi (Pnma): resistivity 28 μΩ cm.", "Measured on PtSi (Pnma): resistivity 30 μΩ cm.", "Measured on PtSi (phase not stated): resistivity 28 μΩ cm (single crystal, high-purity bulk).", "Measured on PtSi (Pnma): resistivity 35 μΩ cm."], "ground_state": {"method": "r²SCAN", "program": "dft", "energy_above_hull_meV_per_atom": 88, "magnetic_order": "none"}, "notes_on_the_results": {"notes": ["The values aren't for the structure given, but for the one to which it relaxes again in PBEsol without spin–orbit coupling, where its volume is 0.7% smaller.", "In μΩ cm, the resistivity is 1207 times the transport coupling, λ_tr, over the square of the plasma energy in eV, times 0.93 for how fully 300 K excites the phonons, and times 0.99 for the rest: the current favours the states that scatter least, and the bands change within kT of the Fermi level. The rise with temperature and the value at 77 K are by Ziman's formula, which at 77 K lay 10 to 80% above the full Boltzmann equation in our tests.", "The wire is a square one along c, the best of three directions at right angles, whose walls scatter every electron diffusely. Wires in other directions may differ: in our two tests on cubic metals, they gave up to 7% more in NiAl, and about twice as much in ReO₃.", "The mean free path isn't scaled to the converged plasma energy, and its convergence with the mesh for the Fermi surface wasn't checked. With an eighth of the points on the mesh for the Fermi surface, the resistivity comes out 1% higher, and the wire's differs by under 1%. The full mesh's density of states is within 3% of the converged one. The phonons' own mesh wasn't refined. The phonons were calculated directly at none of the wavevectors that would double the primitive cell, so an instability there could be missed.", "The remaining notes are on the crystal's structure and ground state.", "The crystal lies 88 meV per atom above another structure of this formula, a measured one (COD 2106969) in space group Pnma."]}, "run_times": {"this_property": ["PBEsol single point, 2 runs (8 atoms): 7 s (81 k-points) and 15 s (648 k-points) on 4 vCPUs (Intel Xeon).", "PBEsol relaxation (8 atoms, 256 k-points, 6 steps): 15 s on 4 vCPUs (Intel Xeon).", "PBEsol+SOC DFPT electron–phonon coupling with its ground state, Boltzmann resistivity and Eliashberg equations (8 atoms, 6×6×6 k-mesh, 3×3×3 q-mesh, 18×18×18 fine k- and q-mesh): 28 min on 60 vCPUs (Intel Xeon).", "Together these used 28 vCPU-hours."]}}